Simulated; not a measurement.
{"formula": "Na3MoO4Cl", "space_group": "P4/nmm", "property": "the gap and the moments in HISS, a hybrid with two range separations", "method": {"name": "a middle-range hybrid, starting from the crystal as relaxed in r²SCAN", "program": "dft", "run_in": "HISS", "in_general": "HISS has exact exchange only at middle range (Lucero et al., 2012). Spin–orbit coupling and zero-point motion are left out. Allowing for those, in our tests it usually beat HSE06 in main-group semiconductors above 1.5 eV (tetrahedral ones mostly within 0.3), copper and silver halides, and wide-gap ionic crystals, though there it stays too narrow. Narrower gaps were too wide, and transition-metal oxides' by up to 3 eV. The DFT code gives the levels and the moments, and our own scripts find the band edges among them.", "caveats": ["The authors of HISS fitted its three parameters partly to the band gaps of a small set of solids, and this crystal may have been among them."]}, "notes": ["The DFT code calculated the crystal as relaxed in r²SCAN, with no atom moved, in HISS, which has exact exchange only at middle range, on PBE: at most 36%, where two electrons are 0.8 Å apart, and none where they meet or are far apart."], "structure": {"origin_choice": 2, "cell": {"a": 7.456, "c": 5.304}, "sites": [["Na", "2c", 0.25, 0.25, 0.3566], ["Na", "4d", 0, 0, 0], ["Mo", "2b", 0.75, 0.25, 0.5], ["O", "8i", 0.25, 0.5602, 0.299], ["Cl", "2c", 0.25, 0.25, 0.8415]], "relaxed_in": "r²SCAN", "starting_structure": "a measured one from the Crystallography Open Database"}, "values": {"band_gap_by_HISS_in_eV": 6.6, "excess_of_the_least_direct_gap_over_the_band_gap_by_HISS_in_eV": 0.06}, "notes_on_the_results": {"notes": ["Band gap (HISS): 6.60 eV, indirect, from R to Γ. The least direct gap is 6.66 eV, at Γ. r²SCAN's own gap is 4.80 eV, from Z to Γ, and its least direct gap is 4.82 eV."]}, "run_times": {"this_calculation": ["HISS single point with band energies (18 atoms, 16 k-points, bands at 1 k-point): 29 s on 16 vCPUs (Intel Xeon)."]}}